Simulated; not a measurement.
{"formula": "Ca3GeO", "space_group": "Pnma", "property": "infrared spectrum", "method": {"name": "r²SCAN, from the harmonic vibrations at Γ and the Born charges", "program": "dft", "known_error": "In our tests of r²SCAN on 200 measured infrared and Raman lines of 41 crystals, half of the frequencies were within 1.6% and nine in ten within 7%, soft ones worst, but no intensity was compared with a measurement."}, "notes": ["By symmetry, the optical modes are 7Ag + 5B1g + 7B2g + 5B3g, seen in Raman spectra alone; 9B1u + 7B2u + 9B3u, seen in infrared spectra alone; and 8Au, seen in neither.", "Only a few kinds of bond are examined in naming a mode's motion, so it may also stretch others.", "The lines are at their harmonic, transverse frequencies. Stability away from Γ wasn't calculated. Intensities are areas, averaged over directions and for a mole of the formula as it's written. A relative one has the largest as 100, and is null where symmetry forbids the line. Brackets give the direction of the field that is absorbed. Only the main shares of the kinetic energy are given."], "caution": "Some of these results are doubtful; see the notes after them.", "values": {"infrared_active_lines": 25, "strongest_line_cm-1": 335, "its_intensity_km_per_mol": 716, "total_intensity_km_per_mol": 3643, "highest_polar_longitudinal_frequency_cm-1": 429, "lines": [{"frequency_cm-1": 27, "symmetry": "B2g", "relative_intensity": null, "raman_active": true, "kinetic_energy": "Ca 99%"}, {"frequency_cm-1": 32, "symmetry": "Ag", "relative_intensity": null, "raman_active": true, "kinetic_energy": "Ca 93%"}, {"frequency_cm-1": 32, "symmetry": "B1g", "relative_intensity": null, "raman_active": true, "kinetic_energy": "Ca 97%"}, {"frequency_cm-1": 59, "symmetry": "Ag", "relative_intensity": null, "raman_active": true, "kinetic_energy": "Ca 88%"}, {"frequency_cm-1": 85, "symmetry": "Au", "relative_intensity": null, "raman_active": false, "kinetic_energy": "Ge 52%, Ca 46%"}, {"frequency_cm-1": 103, "symmetry": "B2u (∥ b)", "relative_intensity": 3, "raman_active": false, "kinetic_energy": "Ca 91%"}, {"frequency_cm-1": 104, "symmetry": "B2g", "relative_intensity": null, "raman_active": true, "kinetic_energy": "Ge 93%"}, {"frequency_cm-1": 108, "symmetry": "Ag", "relative_intensity": null, "raman_active": true, "kinetic_energy": "Ge 81%, Ca 19%"}, {"frequency_cm-1": 111, "symmetry": "B1u (∥ c)", "relative_intensity": 11, "raman_active": false, "kinetic_energy": "Ge 80%, Ca 18%"}, {"frequency_cm-1": 112, "symmetry": "B3u (∥ a)", "relative_intensity": 36, "raman_active": false, "kinetic_energy": "Ge 73%, Ca 25%"}, {"frequency_cm-1": 117, "symmetry": "Au", "relative_intensity": null, "raman_active": false, "kinetic_energy": "Ca 66%, Ge 32%"}, {"frequency_cm-1": 124, "symmetry": "B3u (∥ a)", "relative_intensity": 12, "raman_active": false, "kinetic_energy": "Ca 54%, Ge 45%"}, {"frequency_cm-1": 124, "symmetry": "B3g", "relative_intensity": null, "raman_active": true, "kinetic_energy": "Ge 98%"}, {"frequency_cm-1": 126, "symmetry": "B2g", "relative_intensity": null, "raman_active": true, "kinetic_energy": "Ge 97%"}, {"frequency_cm-1": 126, "symmetry": "B2u (∥ b)", "relative_intensity": 50, "raman_active": false, "kinetic_energy": "Ge 60%, Ca 38%"}, {"frequency_cm-1": 128, "symmetry": "B1g", "relative_intensity": null, "raman_active": true, "kinetic_energy": "Ge 70%, Ca 30%"}, {"frequency_cm-1": 132, "symmetry": "B1u (∥ c)", "relative_intensity": 30, "raman_active": false, "kinetic_energy": "Ca 53%, Ge 46%"}, {"frequency_cm-1": 132, "symmetry": "Ag", "relative_intensity": null, "raman_active": true, "kinetic_energy": "Ge 98%"}, {"frequency_cm-1": 143, "symmetry": "B3u (∥ a)", "relative_intensity": 7, "raman_active": false, "kinetic_energy": "Ca 62%, Ge 37%"}, {"frequency_cm-1": 146, "symmetry": "B1u (∥ c)", "relative_intensity": 3, "raman_active": false, "kinetic_energy": "Ca 83%, Ge 16%"}, {"frequency_cm-1": 149, "symmetry": "Au", "relative_intensity": null, "raman_active": false, "kinetic_energy": "Ca 83%, Ge 16%"}, {"frequency_cm-1": 149, "symmetry": "B1u (∥ c)", "relative_intensity": 8, "raman_active": false, "kinetic_energy": "Ca 87%"}, {"frequency_cm-1": 151, "symmetry": "Ag", "relative_intensity": null, "raman_active": true, "kinetic_energy": "Ca 97%"}, {"frequency_cm-1": 153, "symmetry": "B3g", "relative_intensity": null, "raman_active": true, "kinetic_energy": "Ca 98%"}, {"frequency_cm-1": 161, "symmetry": "B1u (∥ c)", "relative_intensity": 0, "raman_active": false, "kinetic_energy": "Ca 91%"}, {"frequency_cm-1": 163, "symmetry": "B3u (∥ a)", "relative_intensity": 0, "raman_active": false, "kinetic_energy": "Ca 95%"}, {"frequency_cm-1": 163, "symmetry": "B1g", "relative_intensity": null, "raman_active": true, "kinetic_energy": "Ca 76%, Ge 24%"}, {"frequency_cm-1": 170, "symmetry": "B2g", "relative_intensity": null, "raman_active": true, "kinetic_energy": "Ca 92%"}, {"frequency_cm-1": 195, "symmetry": "B3g", "relative_intensity": null, "raman_active": true, "kinetic_energy": "Ca 100%", "motion": "stretches Ca–O"}, {"frequency_cm-1": 195, "symmetry": "B1g", "relative_intensity": null, "raman_active": true, "kinetic_energy": "Ca 100%", "motion": "stretches Ca–O"}, {"frequency_cm-1": 196, "symmetry": "Ag", "relative_intensity": null, "raman_active": true, "kinetic_energy": "Ca 100%", "motion": "stretches Ca–O"}, {"frequency_cm-1": 198, "symmetry": "B3u (∥ a)", "relative_intensity": 0, "raman_active": false, "kinetic_energy": "Ca 86%"}, {"frequency_cm-1": 213, "symmetry": "Au", "relative_intensity": null, "raman_active": false, "kinetic_energy": "Ca 82%, O 18%"}, {"frequency_cm-1": 221, "symmetry": "B2g", "relative_intensity": null, "raman_active": true, "kinetic_energy": "Ca 100%"}, {"frequency_cm-1": 222, "symmetry": "B3g", "relative_intensity": null, "raman_active": true, "kinetic_energy": "Ca 100%"}, {"frequency_cm-1": 227, "symmetry": "Ag", "relative_intensity": null, "raman_active": true, "kinetic_energy": "Ca 100%"}, {"frequency_cm-1": 245, "symmetry": "B2u (∥ b)", "relative_intensity": 0, "raman_active": false, "kinetic_energy": "Ca 91%"}, {"frequency_cm-1": 250, "symmetry": "Au", "relative_intensity": null, "raman_active": false, "kinetic_energy": "Ca 90%"}, {"frequency_cm-1": 254, "symmetry": "B2g", "relative_intensity": null, "raman_active": true, "kinetic_energy": "Ca 100%"}, {"frequency_cm-1": 262, "symmetry": "B3u (∥ a)", "relative_intensity": 13, "raman_active": false, "kinetic_energy": "Ca 93%"}, {"frequency_cm-1": 265, "symmetry": "B2u (∥ b)", "relative_intensity": 14, "raman_active": false, "kinetic_energy": "Ca 93%"}, {"frequency_cm-1": 268, "symmetry": "B1u (∥ c)", "relative_intensity": 16, "raman_active": false, "kinetic_energy": "Ca 93%"}, {"frequency_cm-1": 271, "symmetry": "B1g", "relative_intensity": null, "raman_active": true, "kinetic_energy": "Ca 97%", "motion": "stretches Ca–O"}, {"frequency_cm-1": 333, "symmetry": "B2g", "relative_intensity": null, "raman_active": true, "kinetic_energy": "Ca 100%", "motion": "stretches Ca–O"}, {"frequency_cm-1": 333, "symmetry": "B2u (∥ b)", "relative_intensity": 91, "raman_active": false, "kinetic_energy": "O 85%", "motion": "stretches Ca–O"}, {"frequency_cm-1": 334, "symmetry": "Au", "relative_intensity": null, "raman_active": false, "kinetic_energy": "O 82%, Ca 18%", "motion": "stretches Ca–O"}, {"frequency_cm-1": 335, "symmetry": "B3u (∥ a)", "relative_intensity": 100, "raman_active": false, "kinetic_energy": "O 85%", "motion": "stretches Ca–O"}, {"frequency_cm-1": 335, "symmetry": "B1u (∥ c)", "relative_intensity": 98, "raman_active": false, "kinetic_energy": "O 84%, Ca 15%", "motion": "stretches Ca–O"}, {"frequency_cm-1": 338, "symmetry": "Au", "relative_intensity": null, "raman_active": false, "kinetic_energy": "O 85%", "motion": "stretches Ca–O"}, {"frequency_cm-1": 339, "symmetry": "B2u (∥ b)", "relative_intensity": 7, "raman_active": false, "kinetic_energy": "O 86%", "motion": "stretches Ca–O"}, {"frequency_cm-1": 364, "symmetry": "B3g", "relative_intensity": null, "raman_active": true, "kinetic_energy": "Ca 100%", "motion": "stretches Ca–O"}, {"frequency_cm-1": 376, "symmetry": "B1u (∥ c)", "relative_intensity": 1, "raman_active": false, "kinetic_energy": "O 98%", "motion": "stretches Ca–O"}, {"frequency_cm-1": 378, "symmetry": "B3u (∥ a)", "relative_intensity": 1, "raman_active": false, "kinetic_energy": "O 97%", "motion": "stretches Ca–O"}, {"frequency_cm-1": 384, "symmetry": "B1u (∥ c)", "relative_intensity": 2, "raman_active": false, "kinetic_energy": "O 100%", "motion": "stretches Ca–O"}, {"frequency_cm-1": 384, "symmetry": "Au", "relative_intensity": null, "raman_active": false, "kinetic_energy": "O 100%", "motion": "stretches Ca–O"}, {"frequency_cm-1": 386, "symmetry": "B2u (∥ b)", "relative_intensity": 3, "raman_active": false, "kinetic_energy": "O 100%", "motion": "stretches Ca–O"}, {"frequency_cm-1": 429, "symmetry": "B3u (∥ a)", "relative_intensity": 0, "raman_active": false, "kinetic_energy": "O 90%", "motion": "stretches Ca–O"}]}, "structure": {"cell": {"a": 6.649, "b": 9.413, "c": 6.669}, "sites": [["Ca", "4c", 0.002, 0.25, 0.0383], ["Ca", "8d", 0.2351, 0.0195, 0.7351], ["Ge", "4c", 0.4933, 0.25, 0.9989], ["O", "4a", 0, 0, 0]], "relaxed_in": "r²SCAN", "starting_structure": "a calculated one from the Alexandria database"}, "ground_state": {"method": "r²SCAN", "program": "dft", "energy_above_hull_meV_per_atom": 0, "magnetic_order": "none"}, "notes_on_the_results": {"notes": ["The second strongest line, at 335 cm⁻¹, is 98% as strong as the strongest, so a small error could make them change places.", "The Born charges, as means over directions and each element's atoms, are 2.31 for Ca, −3.70 for Ge and −3.22 for O. A line's dipole needn't follow from the mean Born charges, since their principal values run from 1.73 to 2.64 for Ca.", "The remaining notes are on the crystal's structure and ground state.", "In r²SCAN, a gap as narrow as this crystal's is often half the real one, or less."]}, "run_times": {"this_property": ["r²SCAN DFPT Γ-point phonons, permittivity and Born charges with their ground state (20 atoms, 96 k-points, 567-point k-mesh for the density and further k-points of its own for the field's response): 26 min on 16 vCPUs (Intel Xeon)."]}}